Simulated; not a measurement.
{"formula": "CaBiUO2", "space_group": "I4mm", "property": "Bader charges", "method": {"name": "r²SCAN, with Bader's analysis of the density", "program": "our DFT code", "known_error": "In our tests on over 100 crystals, our DFT code's and VASP's mean charges of an element differed by 0.01 e in the median, and by about 0.3 e at most, in perchlorates, where our DFT code's match a calculation with all the electrons."}, "notes": ["A Bader charge is not an oxidation state: in a salt it's usually smaller, and in an alloy it also counts how the atoms share the space.", "Our own script averages the atoms' charges, and gives any maximum of the density on a bond between two like atoms of a non-metal or metalloid to those atoms.", "Electrons between the atoms, as in an electride, count as an atom's unless the density has a maximum there.", "The values leave out spin–orbit coupling.", "The remaining notes are on the crystal's structure and ground state.", "A partly filled 5f shell has several states in r²SCAN, and a calculation can end in one that is up to 0.1 eV per atom above the lowest, with another gap and another ranking of the magnetic orders. In our tests, r²SCAN's volumes for metals with moments on uranium ran from 4% too small to 7% too large.", "DFT can miss strong correlation in the 5f bands of uranium, so the real states at the Fermi level may be quite different.", "Without a U, r²SCAN can turn an insulating oxide or halide with moments into a metal.", "r²SCAN can give a metal moments that are too large, or that the real one lacks, and can choose the wrong order."], "caution": "The crystal's structure or ground state is in some doubt; see the notes after the results.", "structure": {"cell": {"a": 3.923, "c": 13.442}, "sites": [["Ca", "2a", 0, 0, 0], ["Bi", "2a", 0, 0, 0.3365], ["U", "2a", 0, 0, 0.6697], ["O", "4b", 0, 0.5, 0.0959]], "relaxed_in": "r²SCAN", "starting_structure": "a calculated one from the Alexandria database"}, "values": {"mean_charges_e": {"Ca": 1.52, "Bi": -1.14, "U": 2.27, "O": -1.33}, "mean_basin_volumes_Å3": {"Ca": 13.2, "Bi": 44.3, "U": 19.7, "O": 13.1}}, "ground_state": {"method": "r²SCAN", "program": "our DFT code", "energy_above_hull_meV_per_atom": 4, "magnetic_order": "ferromagnetic", "kind_of_order_is_decided_in_this_method": false}, "notes_on_the_results": {"notes": ["The remaining notes are on the crystal's structure and ground state.", "The ground state's moments on uranium are the spins alone, without the orbital moments that spin–orbit coupling brings. The real moments on uranium, and their order, may be quite different, and in many such metals they vanish.", "The magnetic order is undecided, since the lowest states are too close to rank with confidence.", "A distortion to a lower symmetry strains the crystal by up to 0.2% and shifts atoms by up to 0.03 Å, which is averaged out in the structure that is given.", "Spin–orbit coupling takes the ground state's density of states at the Fermi level from 0.22 to 0.32 per eV per atom."]}, "run_times": {"this_property": ["Our DFT code, r²SCAN single point with Bader charges, with its SCF unconverged (20 atoms, 400 k-points, spin-polarised): 27 min on 16 vCPUs (Intel Xeon).", "Our DFT code, r²SCAN single point with Bader charges (20 atoms, 400 k-points, spin-polarised): 48 min on 32 vCPUs (Intel Xeon).", "Together these used 33 vCPU-hours."]}}